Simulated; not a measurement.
{"formula": "Sr3P3N7", "space_group": "P2/c", "property": "phonon spectrum", "method": {"name": "harmonic phonons by finite displacements in r²SCAN", "program": "The DFT code for the forces and phonopy 4.13 for the interpolation, with our own scripts for the force constants and sums", "known_error": "In our tests of r²SCAN on insulators without moments, the highest optical frequency at Γ, without any longitudinal shift, was typically 1.3% from the measured one (91 crystals) and the entropy at 298 K 1.2% (62), with nine in ten within about 6 and 4%, but one soft polar mode was 30% too low."}, "notes": ["The force constants are from frozen waves at 8 distinct wavevectors, on a superlattice that is at least 13 Å across.", "The LO–TO splitting is from Born charges and ε∞ found by perturbation theory with r²SCAN.", "The optical frequencies at Γ are without the shift of the longitudinal modes.", "The sums over the modes are given whether or not the crystal survives to each temperature, and leave out anharmonicity and thermal expansion.", "An instability between the calculated wavevectors could be missed, as could a weak one to a uniform strain.", "The Debye temperature is that of a Debye spectrum with the same mean frequency, and can lie far from the usual one, which rests on the sound waves.", "The dispersion's lines are in the reciprocal axes of the conventional cell, and run from Γ up to the wave that doubles the primitive cell. A point with * is interpolated, which is least sure for the lowest branches, and can make a real mode imaginary. At ζ = 0 the longitudinal modes have their shift for that direction.", "Wavevectors q are in the reciprocal axes of the conventional cell.", "The remaining notes are on the crystal's structure and ground state.", "The gap in r²SCAN is typically 20 to 30% too narrow, by our tests."], "structure": {"cell": {"a": 6.897, "b": 7.439, "c": 7.09, "beta": 104.86}, "sites": [["Sr", "2e", 0, 0.0387, 0.25], ["Sr", "4g", 0.2371, 0.3964, 0.9497], ["P", "2f", 0.5, 0.1313, 0.25], ["P", "4g", 0.3257, 0.2068, 0.5754], ["N", "2f", 0.5, 0.7004, 0.25], ["N", "4g", 0.1094, 0.283, 0.5694], ["N", "4g", 0.3267, 0.014, 0.0996], ["N", "4g", 0.3826, 0.2669, 0.3667]], "relaxed_in": "r²SCAN", "starting_structure": "a calculated one from the Open Quantum Materials Database"}, "values": {"has_imaginary_modes": false, "highest_frequency_cm-1": 1169, "optical_frequencies_at_gamma_cm-1": [83, 96, 97, 104, 110, 110, 115, 125, 132, 139, 144, 144, 148, 153, 155, 170, 174, 174, 187, 200, 217, 220, 239, 250, 257, 269, 311, 318, 322, 335, 358, 361, 363, 364, 378, 395, 403, 439, 448, 450, 450, 471, 478, 509, 513, 516, 520, 525, 585, 600, 616, 669, 669, 676, 683, 719, 752, 783, 799, 811, 837, 917, 924, 978, 1002, 1013, 1021, 1022, 1031, 1061, 1074, 1080, 1103, 1104, 1105], "highest_longitudinal_frequency_at_gamma_cm-1": 1169, "frequencies_at_zone_boundary_cm-1": {"q = (0, 1/2, 0)": [35, 63, 65, 85, 86, 101, 103, 105, 111, 116, 122, 124, 137, 144, 146, 150, 157, 161, 162, 170, 177, 194, 204, 224, 235, 251, 252, 264, 268, 312, 323, 326, 332, 350, 354, 362, 365, 381, 398, 411, 435, 448, 456, 456, 473, 477, 512, 515, 515, 517, 528, 577, 603, 614, 670, 670, 671, 686, 755, 769, 784, 790, 813, 834, 920, 921, 978, 1014, 1016, 1024, 1032, 1034, 1060, 1076, 1077, 1101, 1105, 1157], "q = (1/2, 1/2, 1/2)": [72, 72, 96, 96, 103, 103, 111, 111, 117, 117, 127, 127, 138, 138, 142, 142, 160, 160, 172, 172, 196, 196, 208, 208, 238, 238, 246, 246, 283, 283, 324, 324, 341, 341, 369, 369, 378, 378, 397, 397, 426, 426, 450, 450, 478, 478, 510, 510, 531, 531, 556, 556, 597, 597, 671, 671, 704, 704, 734, 734, 783, 783, 828, 828, 951, 951, 977, 977, 1019, 1019, 1038, 1038, 1076, 1076, 1101, 1101, 1118, 1118], "q = (0, 0, 1/2)": [72, 72, 89, 89, 105, 105, 106, 106, 121, 121, 124, 124, 136, 136, 149, 149, 157, 157, 185, 185, 195, 195, 214, 214, 231, 231, 249, 249, 284, 284, 306, 306, 343, 343, 372, 372, 379, 379, 390, 390, 422, 422, 455, 455, 478, 478, 511, 511, 547, 547, 558, 558, 601, 601, 670, 670, 704, 704, 725, 725, 791, 791, 831, 831, 953, 953, 1000, 1000, 1020, 1020, 1027, 1027, 1074, 1074, 1085, 1085, 1121, 1121], "q = (1/2, 0, 0)": [75, 81, 82, 83, 84, 100, 111, 116, 122, 124, 128, 136, 137, 141, 149, 152, 158, 170, 171, 178, 187, 191, 192, 207, 220, 241, 246, 272, 281, 299, 311, 313, 332, 359, 363, 364, 367, 376, 402, 403, 428, 448, 452, 456, 482, 483, 507, 512, 522, 524, 524, 584, 602, 608, 668, 669, 674, 687, 716, 748, 797, 809, 811, 834, 920, 923, 975, 1004, 1018, 1023, 1043, 1059, 1064, 1068, 1102, 1102, 1102, 1157], "q = (0, 1/2, 1/2)": [76, 76, 94, 94, 104, 104, 111, 111, 116, 116, 127, 127, 137, 137, 151, 151, 154, 154, 182, 182, 192, 192, 219, 219, 224, 224, 247, 247, 286, 286, 315, 315, 342, 342, 368, 368, 378, 378, 392, 392, 421, 421, 454, 454, 477, 477, 511, 511, 542, 542, 557, 557, 595, 595, 672, 672, 709, 709, 736, 736, 782, 782, 830, 830, 950, 950, 992, 992, 1019, 1019, 1032, 1032, 1076, 1076, 1083, 1083, 1126, 1126], "q = (1/2, 0, 1/2)": [82, 82, 83, 83, 106, 106, 116, 116, 120, 120, 130, 130, 132, 132, 152, 152, 162, 162, 166, 166, 191, 191, 196, 196, 236, 236, 249, 249, 286, 286, 326, 326, 346, 346, 370, 370, 373, 373, 398, 398, 426, 426, 452, 452, 480, 480, 509, 509, 532, 532, 558, 558, 600, 600, 669, 669, 696, 696, 725, 725, 792, 792, 831, 831, 949, 949, 978, 978, 1019, 1019, 1049, 1049, 1079, 1079, 1098, 1098, 1111, 1111], "q = (1/2, 1/2, 0)": [83, 85, 89, 91, 92, 99, 104, 113, 121, 121, 126, 126, 136, 146, 152, 156, 156, 162, 176, 177, 179, 184, 201, 212, 228, 240, 248, 272, 285, 297, 300, 311, 332, 356, 357, 369, 370, 373, 388, 408, 425, 449, 452, 466, 478, 485, 509, 513, 521, 524, 525, 576, 606, 611, 670, 670, 671, 687, 743, 759, 782, 809, 810, 823, 920, 925, 975, 990, 1018, 1023, 1038, 1061, 1066, 1068, 1095, 1116, 1121, 1130]}, "dispersion_cm-1": {"(ζ, 0, 0)": {"ζ = 0": [0, 0, 0, 83, 96, 97, 104, 110, 110, 115, 125, 132, 139, 144, 144, 148, 155, 155, 170, 174, 187, 191, 200, 220, 239, 248, 250, 269, 281, 311, 318, 322, 335, 359, 361, 363, 364, 378, 395, 403, 439, 448, 450, 450, 471, 478, 513, 516, 520, 520, 525, 586, 600, 616, 669, 669, 676, 688, 719, 752, 799, 807, 811, 837, 919, 924, 978, 1002, 1017, 1021, 1031, 1061, 1070, 1074, 1080, 1103, 1104, 1168], "ζ = 1/4*": [43, 49, 80, 87, 96, 99, 100, 113, 114, 118, 124, 131, 132, 141, 144, 146, 157, 161, 173, 178, 189, 192, 201, 206, 238, 249, 252, 270, 271, 308, 314, 323, 327, 360, 360, 361, 369, 377, 393, 408, 433, 446, 451, 454, 476, 480, 510, 513, 521, 524, 525, 585, 601, 613, 668, 669, 675, 688, 718, 750, 798, 809, 809, 836, 919, 923, 976, 1003, 1017, 1022, 1036, 1060, 1065, 1072, 1093, 1101, 1104, 1163], "ζ = 1/2": [75, 81, 82, 83, 84, 100, 111, 116, 122, 124, 128, 136, 137, 141, 149, 152, 158, 170, 171, 178, 187, 191, 192, 207, 220, 241, 246, 272, 281, 299, 311, 313, 332, 359, 363, 364, 367, 376, 402, 403, 428, 448, 452, 456, 482, 483, 507, 512, 522, 524, 524, 584, 602, 608, 668, 669, 674, 687, 716, 748, 797, 809, 811, 834, 920, 923, 975, 1004, 1018, 1023, 1043, 1059, 1064, 1068, 1102, 1102, 1102, 1157]}, "(0, ζ, 0)": {"ζ = 0": [0, 0, 0, 83, 96, 97, 104, 110, 115, 122, 125, 132, 139, 144, 144, 149, 153, 155, 170, 174, 175, 200, 217, 220, 237, 239, 257, 258, 269, 311, 318, 322, 339, 358, 361, 363, 370, 384, 395, 403, 439, 448, 450, 450, 471, 478, 509, 513, 516, 520, 525, 585, 600, 616, 669, 671, 676, 683, 752, 759, 783, 802, 811, 837, 917, 924, 978, 1013, 1021, 1022, 1030, 1031, 1061, 1074, 1080, 1103, 1105, 1157], "ζ = 1/4*": [24, 40, 66, 77, 84, 95, 104, 110, 111, 122, 122, 131, 136, 139, 146, 148, 155, 161, 168, 174, 176, 202, 206, 221, 237, 244, 256, 263, 267, 312, 319, 324, 336, 355, 356, 363, 368, 382, 396, 407, 437, 448, 453, 453, 471, 478, 510, 514, 517, 518, 526, 581, 602, 615, 670, 671, 672, 685, 751, 766, 783, 796, 812, 836, 918, 923, 978, 1014, 1017, 1024, 1031, 1033, 1061, 1073, 1080, 1102, 1105, 1157], "ζ = 1/2": [35, 63, 65, 85, 86, 101, 103, 105, 111, 116, 122, 124, 137, 144, 146, 150, 157, 161, 162, 170, 177, 194, 204, 224, 235, 251, 252, 264, 268, 312, 323, 326, 332, 350, 354, 362, 365, 381, 398, 411, 435, 448, 456, 456, 473, 477, 512, 515, 515, 517, 528, 577, 603, 614, 670, 670, 671, 686, 755, 769, 784, 790, 813, 834, 920, 921, 978, 1014, 1016, 1024, 1032, 1034, 1060, 1076, 1077, 1101, 1105, 1157]}, "(0, 0, ζ)": {"ζ = 0": [0, 0, 0, 83, 96, 97, 104, 110, 110, 117, 125, 132, 139, 144, 144, 148, 155, 170, 174, 174, 187, 197, 200, 220, 221, 239, 250, 261, 269, 311, 318, 322, 335, 358, 361, 363, 364, 378, 395, 403, 439, 449, 450, 450, 471, 500, 513, 516, 520, 525, 536, 586, 600, 616, 669, 669, 676, 714, 719, 752, 783, 799, 811, 837, 924, 978, 997, 1002, 1020, 1021, 1031, 1035, 1061, 1074, 1080, 1103, 1104, 1129], "ζ = 1/4*": [38, 50, 72, 85, 100, 101, 108, 109, 112, 120, 123, 129, 132, 143, 144, 146, 156, 167, 180, 184, 184, 206, 207, 210, 222, 228, 256, 261, 288, 293, 310, 312, 326, 356, 366, 369, 370, 378, 392, 399, 429, 433, 459, 466, 467, 478, 515, 519, 521, 530, 564, 581, 582, 616, 669, 670, 689, 709, 715, 750, 782, 797, 819, 837, 934, 970, 998, 1001, 1020, 1021, 1030, 1031, 1065, 1076, 1083, 1091, 1113, 1127], "ζ = 1/2": [72, 72, 89, 89, 105, 105, 106, 106, 121, 121, 124, 124, 136, 136, 149, 149, 157, 157, 185, 185, 195, 195, 214, 214, 231, 231, 249, 249, 284, 284, 306, 306, 343, 343, 372, 372, 379, 379, 390, 390, 422, 422, 455, 455, 478, 478, 511, 511, 547, 547, 558, 558, 601, 601, 670, 670, 704, 704, 725, 725, 791, 791, 831, 831, 953, 953, 1000, 1000, 1020, 1020, 1027, 1027, 1074, 1074, 1085, 1085, 1121, 1121]}}, "density_of_states": {"bin_width_cm-1": 100, "percent_of_modes": [6, 22, 10, 12, 9, 9, 6, 6, 3, 5, 10, 3]}, "mean_frequency_cm-1": 481, "mean_frequency_by_element_cm-1": {"Sr": 132, "P": 576, "N": 590}, "debye_temperature_of_the_mean_frequency_K": 923, "widest_gap_cm-1": 77, "branch_groups": [{"branches": 54, "range_cm-1": [0, 620], "kinetic_energy_percent": {"N": 47, "Sr": 33, "P": 20}}, {"branches": 10, "range_cm-1": [668, 840], "kinetic_energy_percent": {"N": 55, "P": 44}}, {"branches": 14, "range_cm-1": [917, 1169], "kinetic_energy_percent": {"N": 79, "P": 21}}], "zero_point_energy_meV_per_atom": 89.4, "vibrational_free_energy_meV_per_atom": {"50 K": 89, "100 K": 88, "200 K": 80, "298 K": 65, "600 K": -11, "1000 K": -162}, "vibrational_entropy_J_per_K_mol_atoms": {"50 K": 1.2, "100 K": 4.5, "200 K": 11.2, "298 K": 17.0, "600 K": 30.4, "1000 K": 42.0}, "isochoric_heat_capacity_J_per_K_mol_atoms": {"50 K": 2.8, "100 K": 7.0, "200 K": 12.6, "298 K": 16.3, "600 K": 21.6, "1000 K": 23.6}, "isochoric_specific_heat_at_298_K_J_per_g_K": 0.468, "mean_on_site_force_constant_N_per_m": {"Sr": 105, "P": 755, "N": 369}, "rms_displacement_along_one_axis_at_298_K_Å": {"Sr": 0.083, "P": 0.06, "N": 0.079}, "rms_displacement_along_one_axis_at_0_K_Å": {"Sr": 0.041, "P": 0.038, "N": 0.055}, "rms_displacement_by_axis_at_298_K_Å": {"Sr": {"a": 0.075, "b": 0.089, "c": 0.085}, "P": {"a": 0.059, "b": 0.061, "c": 0.059}, "N": {"a": 0.077, "b": 0.078, "c": 0.08}}}, "ground_state": {"method": "r²SCAN", "program": "dft", "energy_above_hull_meV_per_atom": 0, "magnetic_order": "none"}, "notes_on_the_results": {"notes": ["The zone's boundary is listed only where a wave doubles the cell. The softest mode there has 53% of its kinetic energy on Sr, 24% on N and 23% on P."]}, "run_times": {"this_property": ["r²SCAN single point, 43 runs (26 atoms, 32 k-points): 19 to 37 s each on 4 vCPUs (AMD EPYC), summing to 19 min.", "r²SCAN single point, 141 runs (52 atoms, 16 k-points): 10 to 27 s each on 16 vCPUs (AMD EPYC), summing to 40 min.", "r²SCAN DFPT permittivity and Born charges with their ground state (26 atoms, 30 k-points, further k-points of its own for the field's response): 17 s on 16 vCPUs (AMD EPYC).", "phonopy, phonon spectrum and thermal properties from given force constants (26 atoms): 7 s on 4 vCPUs (AMD EPYC).", "phonopy, phonon density of states from given force constants (26 atoms): 4 s on 4 vCPUs (AMD EPYC).", "phonopy, phonon dispersion from given force constants (26 atoms): 2 s on 4 vCPUs (AMD EPYC).", "Together these used 12 vCPU-hours."]}}